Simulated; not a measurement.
{"formula": "PuPd5", "space_group": "Cmmm", "property": "plasma frequency and Fermi velocity", "method": {"name": "r²SCAN", "program": "The DFT code and BoltzTraP2 26.3.1", "known_error": "In our tests on 28 metals, its plasma frequencies missed the measured ones by 13% in the median and were mostly too high, most of all in the magnets Fe and FeSn, at 1.7 and 2.6 times the measured."}, "notes": ["BoltzTraP2 interpolated the bands from 864 irreducible k-points. The sums over the Fermi surface are at 300 K, without spin–orbit coupling. The plasma frequency is Drude's, unscreened. All electrons are taken to have one mean free path λ, which isn't calculated. Correlations that make electrons heavier are left out.", "In reality an actinide's 5f bands are much changed by spin–orbit coupling and by correlation, which are left out, so these figures are only a rough guide wherever those bands reach the Fermi level.", "These are the figures of the magnetic order that is given, and can change much with that order.", "The remaining notes are on the crystal's structure and ground state.", "A partly filled 5f shell has several states in r²SCAN, and a calculation can end in one that is up to 0.1 eV per atom above the lowest, with another gap and another ranking of the magnetic orders. In our tests, r²SCAN's volumes for metals with moments on plutonium ran from 6% too small to 10% too large.", "The ground state's moments on plutonium are the spins alone, without the orbital moments that spin–orbit coupling brings. The real moments on plutonium, and their order, may be quite different, and in many such metals they vanish.", "DFT can miss strong correlation in the 5f bands of plutonium, so the real states at the Fermi level may be quite different.", "r²SCAN can give a metal moments that are too large, or that the real one lacks, and can choose the wrong order."], "caution": "The crystal's structure or ground state is in some doubt; see the notes after the results.", "structure": {"cell": {"a": 4.127, "b": 11.792, "c": 4.1}, "sites": [["Pu", "2a", 0, 0, 0], ["Pd", "2c", 0.5, 0, 0.5], ["Pd", "4i", 0, 0.332, 0], ["Pd", "4j", 0, 0.1688, 0.5]], "relaxed_in": "r²SCAN", "starting_structure": "a calculated one from the Alexandria database"}, "values": {"plasma_frequency_eV": 3.55, "rms_fermi_velocity_1e5_m_per_s": 3.5, "resistivity_times_mean_free_path_1e-16_ohm_m2": 19.1, "lowest_plasma_frequency_eV": 3.16, "highest_plasma_frequency_eV": 3.76, "resistivity_times_mean_free_path_along_best_axis_1e-16_ohm_m2": 16.2, "resistivity_times_mean_free_path_along_worst_axis_1e-16_ohm_m2": 24.6, "spin_polarisation_of_current_percent": -39}, "ground_state": {"method": "r²SCAN", "program": "dft", "energy_above_hull_meV_per_atom": 0, "magnetic_order": "ferromagnetic", "kind_of_order_is_decided_in_this_method": false}, "notes_on_the_results": {"notes": ["The plasma frequency is 3.76 eV along c, 3.70 along a and 3.16 along b, with a root mean square of 3.55.", "The resistivity times λ is 16.2 × 10⁻¹⁶ Ω m² along c, 18.4 along a and 24.6 along b, with a harmonic mean of 19.1.", "The mean plasma frequency is 1.96 eV for the majority spin and 2.96 eV for the minority spin, which add in squares. In these sums the two spins have 0.55 and 0.10 states per eV and atom, with root-mean-square velocities of 2.11 and 7.35 × 10⁵ m/s. With one relaxation time, the current's spin polarisation is 39%, in favour of the minority spin.", "The remaining notes are on the crystal's structure and ground state.", "Spin–orbit coupling takes the ground state's density of states at the Fermi level from 0.63 to 0.42 per eV per atom. So large a change may come from a sharp peak, and is then unreliable.", "Its orders lie further apart than couplings of spins could put them, mostly by their fillings of the 5f orbitals, so the order is in doubt."]}, "run_times": {"this_property": ["r²SCAN single point with band energies, 10 runs (6 atoms, 864 k-points, spin-polarised): from 46 s (bands at 320 k-points) to 92 s (bands at 136 k-points) on 16 vCPUs (Intel Xeon), summing to 10 min.", "BoltzTraP2, band interpolation and Boltzmann transport, 3 runs (6 atoms): from 14 s (11 bands, 136 irreducible k-points) to 19 s (12 bands, 864 irreducible k-points) on 4 vCPUs (AMD EPYC), summing to 48 s.", "Together these used 2.8 vCPU-hours."]}}